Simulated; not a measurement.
{"formula": "Y2O3", "space_group": "Ia-3", "property": "surface energy and band edges", "of": {"face": "(1 1 1)", "termination": "3 O, with 3 O at 0.25 Å and 3 O at 0.39 Å beneath it as cut"}, "method": {"name": "r²SCAN on a slab, with HSE06 for the band edges that are marked so", "program": "our DFT code", "known_error": "In our tests on ten faces, ionisation energies were on average 0.4 eV off in HSE06 and 0.8 in r²SCAN, and up to 1.1 and 1.7 too low (MgO), and seven faces' affinities 0.3 and 0.4 eV off on average, and up to 0.9 and 1.2; the surface energy is untested."}, "notes": ["The band edges are the crystal's own, and leave out the face's states in the gap.", "The cut breaks 12.3 Y–O (2.25 to 2.34 Å) bonds per nm², for the two new faces together.", "The slab is bare and stoichiometric. A learned potential (PET-OMat) chose its cut and starting positions, from which r²SCAN relaxed it, with its middle held. A reconstruction may have been missed.", "The remaining notes are on the crystal's structure and ground state.", "The gap in r²SCAN is typically 20 to 30% too narrow, by our tests."], "caution": "The crystal's structure or ground state is in some doubt; see the notes after the results.", "values": {"surface_energy_J_per_m2": 1.07, "ionisation_energy_eV": 6.18, "electron_affinity_eV": 1.51, "ionisation_energy_hse06_eV": 6.87, "electron_affinity_hse06_eV": 1.22, "gap_at_face_eV": 3.64, "filled_surface_states_above_valence_top_eV": 0.52, "empty_surface_states_below_conduction_bottom_eV": 0.51, "tensile_surface_stress_averaged_over_directions_N_per_m": 0.8, "outer_atoms_move_out_from_slab_middle_A": {"O": -0.09}}, "measured": ["Measured on Y2O3 (Ia-3): electron affinity 1.84 eV.", "Measured on Y2O3 (cubic, Ia-3): mean surface energy 1.66 J/m² (surface enthalpy)."], "structure": {"cell": {"a": 10.61}, "sites": [["Y", "8a", 0, 0, 0], ["Y", "24d", 0.2825, 0, 0.25], ["O", "48e", 0.0983, 0.1408, 0.6299]], "relaxed_in": "r²SCAN", "starting_structure": "a measured one from the Crystallography Open Database", "slab": {"atoms": 240, "thickness_A": 18.4, "surface_cell": {"a": 15.0, "b": 15.0, "gamma": 60.0}}}, "ground_state": {"method": "r²SCAN", "program": "our DFT code", "energy_above_hull_meV_per_atom": 0, "magnetic_order": "none"}, "notes_on_the_results": {"notes": ["The remaining notes are on the crystal's structure and ground state.", "Only estimates put some other structures of this formula higher, so one may still be lower. They rest partly on a stored DFT result in ABINIT's r²SCAN, shifted by a fit to the scale of our DFT code's r²SCAN, and partly on structures that a learned potential relaxed, and DFT didn't."]}, "run_times": {"this_property": ["The learned potential PET-OMat, first guess at the structure, which DFT may not use (40 atoms): 11 s on 4 vCPUs (AMD EPYC).", "The learned potential PET-OMat, screening and relaxations of candidate slabs, 5 runs: from 14 s (at most 128 atoms) to 3.7 min (at most 200 atoms, 5 faces) on 16 vCPUs (AMD EPYC), summing to 12 min.", "Our DFT code, r²SCAN relaxation in a fixed cell, 5 runs (cell with vacuum): from 2.2 min (80 atoms, 4 k-points, 4 steps) to 29 min (240 atoms, 4 k-points, 7 steps) on 16 vCPUs, summing to 79 min.", "Our DFT code, r²SCAN relaxation in a fixed cell (320 atoms, 2 k-points, cell with vacuum, 5 steps): 54 min on 32 vCPUs (Intel Xeon).", "Our DFT code, r²SCAN single point, 9 runs: from 14 s (40 atoms, 22 k-points) to 12 min (240 atoms, 4 k-points, cell with vacuum) on 16 vCPUs, summing to 30 min.", "Our DFT code, r²SCAN single point, 2 runs (40 atoms): 17 s (32 k-points) and 47 s (36 k-points) on 4 vCPUs (AMD EPYC).", "Our DFT code, r²SCAN single point (320 atoms, 2 k-points, cell with vacuum): 12 min on 32 vCPUs (Intel Xeon).", "Our DFT code, r²SCAN single point with band energies, 2 runs (cell with vacuum): 14 min (240 atoms, 4 k-points, bands at 6 k-points) and 21 min (320 atoms, 2 k-points, bands at 9 k-points) on 32 vCPUs (AMD EPYC).", "Our DFT code, r²SCAN single point with band energies, 2 runs (40 atoms, bands at 1 k-point): 15 s (2×2×2 k-mesh) and 19 s (3×3×3 k-mesh) on 4 vCPUs (AMD EPYC).", "Our DFT code, r²SCAN single point with band energies (120 atoms, 9 k-points, bands at 14 k-points, cell with vacuum): 17 min on 16 vCPUs (Intel Xeon).", "Our DFT code, HSE06 single point with band energies (40 atoms, 2×2×2 k-mesh, bands at 1 k-point): 2.1 min on 16 vCPUs (Intel Xeon).", "Our DFT code, HSE06 single point, 2 runs (cell with vacuum): 21 min (160 atoms, 1 k-point) and 38 min (80 atoms, 4 k-points) on 16 vCPUs.", "Our DFT code, HSE06 single point, out of memory (200 atoms, 2 k-points, cell with vacuum): 51 s on 16 vCPUs (AMD EPYC).", "Together these used 107 vCPU-hours.", "These runs were for 3 cuts of its faces together."]}}